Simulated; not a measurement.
{"formula": "Sm(IO3)3·2H2O", "space_group": "P-1", "property": "orbital make-up of the electronic states", "method": {"name": "r²SCAN+rVV10, with Löwdin's projections of the states", "program": "our DFT code", "known_error": "In our tests on 61 crystals, our DFT code and VASP agreed within 0.05 eV on a centre and 1 point on a share nine times in ten, but another choice of orbitals often changes a share by 10 to 60% of itself, and typically moves a centre by 0.1 eV, or by 0.3 for an early metal's d and 0.7 for a metal's p."}, "notes": ["Our DFT code projects the states on free atoms' orbitals, made orthogonal by Löwdin's method, and our own script averages over energy, so counts and shares are approximate.", "A shell's centre is the mean energy of the middle 80% of its filled states, over all its element's atoms, and its marks are the means around their 10% and 90% points. Its count includes its share of the bonds, so a formally empty shell has one too.", "What a shell has below the lowest energy that is counted, as in the 2s bands of N, O and F, is left out, so its count can be short.", "Energies are from the valence-band top, and states are counted down to −12 eV. A shell may have gaps between its marks, so its centre is a mean and needn't be a level. Weight in a distant band can pull a mark far out, and the centre too.", "The shares of the highest filled and the lowest empty state are means over any states that are degenerate with them. Those within 0.3 eV can differ, since a flatter band nearby can outweigh that state.", "The rest of the states lies in shells that aren't named, such as most elements' outer s, or in no orbital, as between the atoms. Most metals' empty p shells aren't projected on, so their neighbours' counts and shares take in part of that weight.", "The d shell of Sm is wide enough to take in part of the neighbours' states, so its weight in the filled states can be too high.", "These states are calculated without spin–orbit coupling, which would split I 5p.", "The remaining notes are on the crystal's structure and ground state.", "Sm is calculated as trivalent, with its 4f electrons held in the core, so their moment and levels are left out. Its PAW file is pslibrary's, regenerated with an added f projector that was set by agreement with VASP.", "Sm's empty 4f level may really lie below the conduction band, and narrow the gap.", "The gap in r²SCAN+rVV10 is usually too narrow, unless a real 4f level lies inside it.", "The ground state's values with spin–orbit coupling are our DFT code's without it, plus the changes that VASP finds in r²SCAN, since our DFT code can't add it with our PAW files that hold 4f electrons in the core."], "values": {"filled_shells": {"Sm 5d": {"electrons_per_atom": 1.1, "centre_eV": -3.21, "lower_mark_eV": -6.5, "upper_mark_eV": -1.0}, "H 1s": {"electrons_per_atom": 0.4, "centre_eV": -6.51, "lower_mark_eV": -7.2, "upper_mark_eV": -3.5}, "I 5p": {"electrons_per_atom": 2.2, "centre_eV": -4.88, "lower_mark_eV": -6.9, "upper_mark_eV": -2.2}, "O 2p": {"electrons_per_atom": 4.9, "centre_eV": -2.32, "lower_mark_eV": -5.9, "upper_mark_eV": -0.5}}, "shares_within_0.3_eV_of_the_valence_band_top_percent": {"O 2p": 85, "I 5p": 5, "Sm 5d": 1, "the rest": 9}, "shares_within_0.3_eV_of_the_conduction_band_bottom_percent": {"I 5p": 54, "O 2p": 29, "Sm 5d": 2, "H 1s": 1, "the rest": 15}, "shares_of_the_highest_filled_state_percent": {"O 2p": 84, "I 5p": 6, "the rest": 10}, "shares_of_the_lowest_empty_state_percent": {"I 5p": 53, "O 2p": 28, "Sm 5d": 2, "the rest": 16}}, "structure": {"cell": {"a": 7.064, "b": 7.091, "c": 10.577, "alpha": 93.65, "beta": 104.86, "gamma": 109.51}, "sites": [["Sm", "2i", 0.1215, 0.4122, 0.2905], ["H", "2i", 0.1147, 0.2571, 0.9014], ["H", "2i", 0.1928, 0.0766, 0.8949], ["H", "2i", 0.1831, 0.006, 0.3098], ["H", "2i", 0.2953, 0.0815, 0.2033], ["I", "2i", 0.2838, 0.7319, 0.035], ["I", "2i", 0.2761, 0.3551, 0.6722], ["I", "2i", 0.3097, 0.8557, 0.5708], ["O", "2i", 0.0945, 0.6346, 0.1269], ["O", "2i", 0.0916, 0.8642, 0.629], ["O", "2i", 0.1072, 0.8125, 0.9124], ["O", "2i", 0.1508, 0.7465, 0.3989], ["O", "2i", 0.2281, 0.1218, 0.2656], ["O", "2i", 0.2181, 0.558, 0.7507], ["O", "2i", 0.2359, 0.2235, 0.8953], ["O", "2i", 0.2888, 0.4696, 0.523], ["O", "2i", 0.3991, 0.1194, 0.5458], ["O", "2i", 0.4449, 0.9742, 0.1373], ["O", "2i", 0.4445, 0.5467, 0.2379]], "relaxed_in": "r²SCAN+rVV10", "starting_structure": "a calculated one from the Materials Project"}, "ground_state": {"method": "r²SCAN+rVV10", "program": "our DFT code", "energy_above_hull_meV_per_atom": 0, "magnetic_order_without_4f_moments": "none"}, "run_times": {"this_property": ["Our DFT code, r²SCAN+rVV10 single point with density of states (38 atoms, 48 k-points, 486-point k-mesh for the density of states): 2.9 min on 16 vCPUs (AMD EPYC)."]}}